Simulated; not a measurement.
{"formula": "BaAgAl3", "space_group": "I4mm", "property": "relaxed structure and formation energy", "method": {"name": "r²SCAN", "program": "dft", "known_error": "On alloys and other crystals with few anions or none in our tests, it missed measured formation enthalpies by 0.05 eV per atom and volumes by 1.5% on average. Its competing phases and elements may have used any of our builds. Put on one zero, their energies agreed within 0.13 meV per atom in nine of ten, but about one magnetic run in fifty ended in another state."}, "notes": ["A learned potential took the relaxation's first steps, and DFT finished it. No distortion of lower symmetry was looked for, except any that an order of spins or orbitals brings, so the crystal may be unstable against one.", "The hull is built from a list of measured and predicted phases of these elements, in the same method. Most of those were relaxed by a learned potential and then loosely by DFT, which in a few left the potential's cell as it was.", "In our tests the cohesive energies of 22 transition metals missed by 0.4 eV per atom on average, and a compound carries its elements' errors in proportion.", "The states at the Fermi level are averaged over about 0.1 eV.", "A label such as Al1 counts that element's sites, in the structure's order.", "The formation energy is relative to bcc Ba, fcc Ag and fcc Al.", "Our list of phases has no other structure of this formula, so none was compared."], "structure": {"cell": {"a": 4.476, "c": 11.731}, "sites": [["Ba", "2a", 0, 0, 0], ["Ag", "2a", 0, 0, 0.3767], ["Al", "2a", 0, 0, 0.6156], ["Al", "4b", 0, 0.5, 0.2496]], "relaxed_in": "r²SCAN", "before_relaxation": {"source": "a calculated one from the Open Quantum Materials Database", "space_group": "I4mm", "cell": {"a": 4.512, "c": 11.616}, "sites": [["Ba", "2a", 0, 0, 0], ["Ag", "2a", 0, 0, 0.3743], ["Al", "2a", 0, 0, 0.6132], ["Al", "4b", 0, 0.5, 0.2479]]}}, "values": {"formation_energy_eV_per_atom": -0.27, "energy_above_hull_meV_per_atom": 25, "cohesive_energy_eV_per_atom": 3.41, "band_gap_eV": 0.0, "states_at_fermi_level_per_eV_per_atom": 0.43, "unenhanced_sommerfeld_coefficient_mJ_per_K2_per_mol_of_atoms": 1.01, "density_g_per_cm3": 4.61, "volume_Å3_per_atom": 23.5, "magnetic_order": "none", "dimensions_of_bonding": 3, "is_polar": true, "nearest_neighbours_Å": {"Ag–Al": 2.69, "Al–Al": 2.73, "Ba–Al": 3.44}, "neighbours": {"Ba": "12 Al (4 at 3.44 and 8 at 3.69 Å) and 4 Ag at 3.48 Å", "Ag": "5 Al (4 at 2.69 and 1 at 2.80 Å) and 4 Ba at 3.48 Å", "Al1": "4 Al at 2.73 Å, 1 Ag at 2.80 Å and 4 Ba at 3.44 Å", "Al2": "2 Ag at 2.69 Å, 6 Al (2 at 2.73 and 4 at 3.16 Å) and 4 Ba at 3.69 Å [distorted cuboctahedron]"}, "lowest_mixture_of_other_formulas": [{"formula": "Ba2Ag5Al5", "space_group": "Amm2", "share_of_atoms": 0.48, "formation_energy_eV_per_atom": -0.306, "structure_is_from": "the Materials Project"}, {"formula": "BaAl4", "space_group": "I4/mmm", "share_of_atoms": 0.409, "formation_energy_eV_per_atom": -0.28, "structure_is_from": "the Materials Project"}, {"formula": "Ba21Al40", "space_group": "P31m", "share_of_atoms": 0.111, "formation_energy_eV_per_atom": -0.298, "structure_is_from": "the Materials Project"}], "energy_above_that_mixture_meV_per_atom": 25}, "notes_on_the_results": {"notes": ["The relaxed crystal is itself among the listed phases, one built by analogy with a form of SrAgAl₃.", "No moments survive from a start with parallel spins."]}, "run_times": {"relaxation_and_ground_state": ["The learned potential PET-MAD, first guess at the structure, which DFT may not use (5 atoms): 11 s on 4 vCPUs (AMD EPYC).", "r²SCAN single point, 4 runs (5 atoms): from 8 s (256 k-points, light settings) to 18 s (864 k-points) on 4 vCPUs (Intel Xeon), summing to 49 s.", "r²SCAN relaxation (5 atoms, 400 k-points, 5 steps): 19 s on 4 vCPUs (Intel Xeon).", "r²SCAN relaxation (5 atoms, 864 k-points, 4 steps): 9 s on 16 vCPUs (Intel Xeon).", "r²SCAN single point with band energies (5 atoms, 400 k-points, bands at 172 k-points): 29 s on 4 vCPUs (Intel Xeon).", "Together these used 9.6 vCPU-minutes."]}}